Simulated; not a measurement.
{"series": "Guests making the same hops into vacancies of amorphous Ru₄₆W₂₈N₂₆, in which only the guest changes", "guest": "K", "host": "amorphous Ru₄₆W₂₈N₂₆", "what": "One K atom on a site of Ru or W, hopping into a vacancy of that site's element beside it. A real glass needn't diffuse by vacancies, which can close up, above all when it's warm.", "method": "Plane-wave PAW DFT in our DFT code, in neutral cells at the host's own lattice, with a Gaussian smearing of 0.1 eV and no vibrational terms. r²SCAN relaxed the atoms to about 0.025 eV/Å, and ran climbing-image elastic bands to 0.06, at the one k-point (¼, ¼, ¼) and without the program's default test that a top has only one unstable direction. Its energies are single points with a search for lower electronic states, on a shifted 2×2×2 mesh, with a smooth cutoff centred on 510 eV, and are extrapolated to no smearing. PBEsol and RPBE have the same structures, scaled to the host's volume in that functional, with no relaxation or search of their own, so a very low barrier can come out negative. They start from r²SCAN's state, or for a foreign guest from V to Ni afresh, with a moment on it.", "search": "The learned potential PET-MAD-S 1.6 tried 24 random vacancies, each with up to three of its nearest like atoms. 22 stayed open at both ends of a hop with a barrier, and each took its easiest such hop. r²SCAN ran 12 of them for the host's own atom, and these are among those that it confirmed. So they aren't a fair sample of all its sites, and probably favour that atom over a guest. A guest starts from that atom's band. The potential also relaxed three bowed paths for it, and r²SCAN ran the lowest that went another way, if that was about as low. Other neighbours' hops, and the vacancy's way back round the guest, weren't tried.", "definitions": "The substitution energy is that of exchanging a host atom for the guest, with both elements as reservoirs. It and the binding count from any lower state to which the host relaxed once its atom was put back (host_settled_by_eV). A vacancy's formation energy is against its own element too. The binding is positive where the guest makes the vacancy cheaper to form. The barrier is the path's top over its start. The activation over the host's own atom is the guest's barrier, less that atom's on the same hop and less the binding. An element's reference is its crystal, relaxed in each functional: body-centred cubic K; hexagonal close-packed Ru; body-centred cubic W. A rate is (kT/h) exp(−barrier/kT), with that prefactor assumed, for a guest that is already at the start. It ignores the hop back, and so is no rate of diffusion. Neighbours lie within 0.45 Å of the sum of the two covalent radii. Charges and volumes are Bader's, and are null where the program warned of unstable basins at or beside the guest, and for Be, whose charges proved erratic. Moments are Hirshfeld's, and in a host that is otherwise no magnet a small one on the cell alone may be an artefact. atoms_near lists those within 3.6 Å of the guest, by their x, y and z from it in Å. band is at the one k-point, and gives each image's distance of the guest from its start in Å, and its energy in eV. Of the other bands, an unfinished one was usually stopped as too high, so its top is no saddle, and one to no well ends under 0.05 eV below its top. band's_warnings are the program's own codes. estimated_change_at_a_relaxed_volume_eV comes from the pressures and the bulk modulus, and isn't included in any value.", "lab_check": "This sort of host hasn't been checked. In metallic glasses, changes between guests in the main method's mean activation over the host's own atom missed those in measured activation energies of diffusion by 105% of their size.", "known_errors": "Sites differ, and one guest's barriers in one host scatter by a median 60% of their mean. A missed path leaves a barrier too high. Twice as many bowed paths from another seed moved 48 barriers by a mean of 0.000 eV (0.0% of their mean size). Going from the one k-point to the mesh moved 1309 barriers of voids and vacancies by a mean of 0.05 eV (5% of their mean size), and a 3×3×3 mesh then moved 16 voids' barriers by a mean of 0.02 eV (1% of their mean size). VASP's r²SCAN, on the same structures, differed from 23 barriers by a mean of 0.005 eV (0.5% of their mean size). The test of a top's order left 13 voids' barriers unchanged, 12 of them in metallic glasses. Three more, in trial cells of nitrides, gave no comparison, as the repeat found a lower start. No larger cell was tried.", "the_host": {"cells": "3 periodic cells with no surface, chosen from four or five for a low energy and no strong Bragg peak, though so small a cell can be partly ordered or demixed. Learned potentials quenched them from the melt (NEP89, under 1 GPa, at about 9 and 30 K/ps; PET-MAD-S 1.6 at about 200 K/ps), with springs to keep hot anions from pairing. The learned PET-MAD-S 1.6 annealed each briefly and kept whichever of 400 or more local disturbances, swaps of unlike atoms among them, lowered it, and r²SCAN relaxed it to about zero stress. Such a glass can still settle further, and a deposited film can be more porous, less pure or crystalline.", "atoms_in_a_cell": {"N": 28, "Ru": 50, "W": 30}, "in_r²SCAN_without_spin": {"density_g_cm3": 13.04, "one_cell's_rough_bulk_modulus_GPa": 260, "states_at_the_Fermi_level_per_eV_and_atom": 0.58, "mean_Bader_charges_e": {"N": -1.32, "Ru": -0.07, "W": 1.34}}}, "over_the_hops": {"on_Ru_sites": {"substitution_energy_eV": {"count": 1, "mean": {"r²SCAN": 5.18, "PBEsol": 5.3, "RPBE": 5.34}, "methods'_agreement_beyond_0.05_eV": {"on_each_member's_sign": {"agree": 1, "disagree": 0}}}, "binding_to_the_vacancy_eV": null, "barrier_eV": null, "activation_over_the_host's_own_atom_eV": null}, "on_W_sites": {"substitution_energy_eV": {"count": 2, "mean": {"r²SCAN": 3.34, "PBEsol": 3.55, "RPBE": 3.65}, "r²SCAN's_range": [2.75, 3.92], "r²SCAN's_standard_error": 0.59, "methods'_agreement_beyond_0.05_eV": {"on_each_member's_sign": {"agree": 2, "disagree": 0}, "on_each_pair's_order": {"agree": 1, "disagree": 0}}}, "binding_to_the_vacancy_eV": null, "barrier_eV": null, "activation_over_the_host's_own_atom_eV": null}}, "hops": [{"hop": 1, "cell": 1, "between_sites_of": "W", "no_barrier": "From both sites the guest relaxed to within 1 Å of one place, so it makes no hop between them.", "left_the_site": "With no vacancy beside it, the guest slid 1.5 Å off the site.", "no_binding": "The guest's places with and without the vacancy are 1.7 Å apart, so the difference between two sites might count as binding.", "doubts": ["At the start, the guest lies over 1 Å from its place in the hop of the host's own atom."], "substitution_energy_eV": {"r²SCAN": 2.75, "PBEsol": 2.9, "RPBE": 3.13}, "barrier_of_the_host's_own_atom_eV": {"r²SCAN": 1.16, "PBEsol": 1.02, "RPBE": 1.23}, "vacancy's_formation_energy_with_no_guest_eV": {"PBEsol": 1.94, "RPBE": 1.07}, "in_r²SCAN": {"with_no_vacancy": {"distance_from_the_site_Å": 1.5, "neighbours": {"N": {"count": 3, "shortest_Å": 2.45, "mean_Å": 2.61}, "Ru": {"count": 10, "shortest_Å": 2.62, "mean_Å": 3.41}, "W": {"count": 4, "shortest_Å": 3.14, "mean_Å": 3.35}}, "charge_e": 0.69, "volume_Å³": 15.2, "moment_μB": 0.0}, "at_the_start": {"neighbours": {"N": {"count": 6, "shortest_Å": 2.65, "mean_Å": 2.84}, "Ru": {"count": 3, "shortest_Å": 3.03, "mean_Å": 3.3}, "W": {"count": 7, "shortest_Å": 3.19, "mean_Å": 3.64}}, "charge_e": 0.78, "volume_Å³": 17.1, "moment_μB": 0.0}}}, {"hop": 2, "cell": 1, "between_sites_of": "W", "no_barrier": "From both sites the guest relaxed to within 1 Å of one place, so it makes no hop between them.", "no_binding": "The guest's places with and without the vacancy are 2.7 Å apart, so the difference between two sites would count as binding.", "doubts": ["At the start, the guest lies over 1 Å from its place in the hop of the host's own atom."], "substitution_energy_eV": {"r²SCAN": 3.92, "PBEsol": 4.19, "RPBE": 4.17}, "barrier_of_the_host's_own_atom_eV": {"r²SCAN": 1.44, "RPBE": 1.39}, "in_r²SCAN": {"with_no_vacancy": {"distance_from_the_site_Å": 0.4, "neighbours": {"N": {"count": 3, "shortest_Å": 2.44, "mean_Å": 2.51}, "Ru": {"count": 9, "shortest_Å": 2.78, "mean_Å": 3.02}, "W": {"count": 5, "shortest_Å": 3.01, "mean_Å": 3.27}}, "charge_e": 0.6, "volume_Å³": 12.4, "moment_μB": 0.0}, "at_the_start": {"neighbours": {"N": {"count": 6, "shortest_Å": 2.54, "mean_Å": 2.72}, "Ru": {"count": 7, "shortest_Å": 2.94, "mean_Å": 3.43}, "W": {"count": 5, "shortest_Å": 3.51, "mean_Å": 3.77}}, "charge_e": 0.78, "volume_Å³": 15.9, "moment_μB": 0.0}}}, {"hop": 3, "cell": 2, "between_sites_of": "Ru", "no_barrier": "From both sites the guest relaxed to within 1 Å of one place, so it makes no hop between them.", "no_binding": "The guest's places with and without the vacancy are 1.6 Å apart, so the difference between two sites might count as binding.", "doubts": ["At the start, the guest lies over 1 Å from its place in the hop of the host's own atom."], "substitution_energy_eV": {"r²SCAN": 5.18, "PBEsol": 5.3, "RPBE": 5.34}, "barrier_of_the_host's_own_atom_eV": {"r²SCAN": 1.18, "PBEsol": 1.12, "RPBE": 1.26}, "vacancy's_formation_energy_with_no_guest_eV": {"r²SCAN": 0.17, "PBEsol": 0.48, "RPBE": 0.08}, "in_r²SCAN": {"with_no_vacancy": {"distance_from_the_site_Å": 0.3, "neighbours": {"N": {"count": 1, "shortest_Å": 2.3, "mean_Å": 2.3}, "Ru": {"count": 12, "shortest_Å": 2.55, "mean_Å": 3.14}, "W": {"count": 4, "shortest_Å": 2.89, "mean_Å": 3.14}}, "charge_e": 0.52, "volume_Å³": 12.3, "moment_μB": 0.0}, "at_the_start": {"neighbours": {"N": {"count": 3, "shortest_Å": 2.36, "mean_Å": 2.64}, "Ru": {"count": 9, "shortest_Å": 2.71, "mean_Å": 3.25}, "W": {"count": 6, "shortest_Å": 3.11, "mean_Å": 3.44}}, "charge_e": 0.64, "volume_Å³": 13.8, "moment_μB": 0.0, "atoms_near": "N -2.21 -0.29 0.78; N -1.24 -0.79 -2.11; Ru 2.01 -1.10 1.44; Ru 2.62 0.70 -0.71; Ru -2.11 1.92 0.40; Ru 1.04 -2.67 -0.55; N 1.82 -0.02 -2.36; W -2.90 0.04 -1.11; W 0.54 3.13 -0.55; N 2.28 2.33 0.42; Ru -0.02 -2.60 2.05; W 0.45 -1.46 -2.96; W 1.89 1.53 2.28; Ru 0.95 1.70 -2.77"}}}, {"hop": 4, "cell": 3, "between_sites_of": "Ru", "no_barrier": "From both sites the guest relaxed to within 1 Å of one place, so it makes no hop between them.", "no_binding": "The host seems to have settled around this guest, and that gain would count as the guest's.", "no_substitution_energy": "The host seems to have settled around this guest, and that gain would count as the guest's.", "doubts": ["Some of these results are doubtful; see the notes after them."], "barrier_of_the_host's_own_atom_eV": {"r²SCAN": 0.61, "PBEsol": 0.64, "RPBE": 0.46}, "host_settled_by_eV": {"r²SCAN": 0.14}, "in_r²SCAN": {"with_no_vacancy": {"distance_from_the_site_Å": 0.6, "neighbours": {"N": {"count": 3, "shortest_Å": 2.48, "mean_Å": 2.56}, "Ru": {"count": 7, "shortest_Å": 2.77, "mean_Å": 3.12}, "W": {"count": 7, "shortest_Å": 2.8, "mean_Å": 3.32}}, "charge_e": 0.61, "volume_Å³": 13.2, "moment_μB": 0.0}, "at_the_start": {"neighbours": {"N": {"count": 3, "shortest_Å": 2.45, "mean_Å": 2.56}, "Ru": {"count": 7, "shortest_Å": 2.68, "mean_Å": 3.24}, "W": {"count": 7, "shortest_Å": 2.79, "mean_Å": 3.34}}, "charge_e": 0.62, "volume_Å³": 13.7, "moment_μB": 0.0}}, "notes_on_the_results": {"doubts": ["At the start, a host atom lies over 1 Å from its place in the hop of the host's own atom."]}}], "run_times": ["r²SCAN relaxations and elastic bands in our DFT code, for a hop into a vacancy, 3 runs (107 atoms): 35 to 79 s each on one H200.", "searches for lower electronic states, and single points in r²SCAN, PBEsol and RPBE, in our DFT code, 6 runs (107 to 108 atoms): 39 to 167 s each on one H200.", "a search for paths on the learned potential PET-MAD-S 1.6, 4 runs (107 atoms): 47 to 613 s each on 4 vCPUs (AMD EPYC).", "r²SCAN relaxations and elastic bands in our DFT code, for a hop into a vacancy, 5 runs (107 atoms): 17 to 50 s each on one H100.", "searches for lower electronic states, and single points in r²SCAN, PBEsol and RPBE, in our DFT code, 10 runs (107 to 108 atoms): 37 to 59 s each on one H100.", "r²SCAN relaxations in our DFT code, of a guest on the host's site, 4 runs (108 atoms): 255 to 560 s each on 8 vCPUs (AMD EPYC 9755).", "r²SCAN relaxation of an element's crystal in our DFT code, 3 runs (1 to 2 atoms): 8 to 12 s each on 8 vCPUs (AMD EPYC).", "PBEsol relaxation of an element's crystal in our DFT code, 3 runs (1 to 2 atoms): 7 to 9 s each on 8 vCPUs (AMD EPYC).", "RPBE relaxation of an element's crystal in our DFT code, 3 runs (1 to 2 atoms): 8 s each on 8 vCPUs (AMD EPYC)."]}